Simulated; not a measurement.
{"material": "amorphous Tb₂O₃ on GaN", "family": "amorphous insulators on GaN and silicon carbide", "design": {"channel": "GaN", "host": "Tb", "guest": null, "share": 0.5, "nitrogen": 0}, "what": "one periodic stack of amorphous Tb₂O₃ and GaN(0001), with two interfaces", "formula": "Ga120Tb40H18N120O69", "method": "Quenched from the melt with the learned potential PET-MAD, and partly relaxed in r²SCAN (our DFT code) with the channel's inner planes held. The barriers use this stack's line-up, HSE06 edges for the channel, and dielectric-dependent PBE0 edges for the vibrating glass. The channel is two mirrored halves, whose backs are capped with hydrogen and face each other across a gap.", "check_against_measurements": {"summary": "Barriers for holes were compared with 18 photoemission values from three groups, mostly of simple oxides on GaN. A change of insulator within one group's values was 0.63 eV off, against 1.03 eV for predicting no change, but among the metal oxides alone it was hardly better than predicting no change. Barriers for electrons failed the same check (1.6 eV off, no better than no change), and oxynitrides, the interface's own dipole and the other properties are unchecked.", "properties": {"barrier for holes": {"bar": "missed, with an error in a change of 0.63 eV, where 0.5 was allowed and predicting no change gives 1.03", "least_change_taken_as_resolved": "0.65 eV"}}, "failed": {"barrier for electrons": "an error in a change of 1.63 eV, against a bar of 0.50 and 1.60 for predicting no change"}}, "known_limit": "Against 12 measured cases on GaN and SiC, ten of this method's conduction edges were within about 0.8 eV, as often high as low. MgO's was about 3 eV too low, and that of an oxide of Al and Ti 1.5 eV too high. So a change in the barrier for electrons between insulators was no better than predicting none. Where our DFT code holds a lanthanide's 4f shell in the core, it uses pslibrary's PAW files with an added f projector. That projector was set by agreement with VASP, so a repeat in VASP isn't wholly independent.", "caveats": ["The learned potential treated Tb as Y. DFT has Tb with its 4f shell in the core, so the edges leave out any 4f levels.", "By our own rule, a cell is partly crystallised if its cations' strongest Bragg peak is over half a perfect crystal's. Glassy ones have 0.15 to 0.4 of it, and some lie between.", "The hybrid's gaps of these glasses can miss those of real films by about 2 eV either way. Silica's is 9.9 eV against a measured 8.9 (Afanas'ev and Stesmans, 2000), and MgO's barriers on GaN are 2.3 eV for holes and 0.1 for electrons, against a measured 1.2 and 2.8 (Supardan and colleagues, 2019)."], "quench_ps": 13.8, "partly_crystallised": false, "strongest_bragg_peak_of_the_cations": 0.317, "barriers_ev": {"electrons": 0.86, "holes": 1.146}, "r2scan_gap_at_one_k_point_ev": 2.348, "largest_force_left_ev_angstrom": 0.047, "structure_from_learned_potential": {"lattice_angstrom": [[9.567, 5.524, 0.0], [-9.567, 5.524, 0.0], [0.0, 0.0, 45.754]], "sites_fractional": [["Ga", 0.0027, 0.4956, 0.6125], ["Ga", 0.161, 0.8257, 0.6126], ["Ga", 0.9994, 0.9956, 0.6153], ["Ga", 0.1706, 0.3298, 0.6125], ["Ga", 0.3348, 0.6663, 0.6146], ["Ga", 0.3363, 0.1585, 0.6148], ["Ga", 0.4995, 0.4948, 0.6113], ["Ga", 0.6691, 0.8315, 0.6112], ["Ga", 0.4992, 0.9955, 0.6143], ["Ga", 0.6686, 0.3331, 0.6133], ["Ga", 0.8301, 0.6624, 0.6127], ["Ga", 0.8335, 0.1629, 0.6132], ["N", 0.1686, 0.6631, 0.5991], ["N", 0.332, 0.9915, 0.5996], ["N", 0.1684, 0.1608, 0.6005], ["N", 0.3331, 0.4993, 0.5992], ["N", 0.5011, 0.8317, 0.5995], ["N", 0.4988, 0.3262, 0.599], ["N", 0.6659, 0.6629, 0.5983], ["N", 0.837, 0.999, 0.5991], ["N", 0.6651, 0.1632, 0.5999], ["N", 0.8359, 0.4987, 0.5992], ["N", 0.9964, 0.8301, 0.5993], ["N", 0.0022, 0.3286, 0.5991], ["Ga", 0.1674, 0.6663, 0.5566], ["Ga", 0.3334, 0.9991, 0.5568], ["Ga", 0.1669, 0.1653, 0.5572], ["Ga", 0.333, 0.5004, 0.5565], ["Ga", 0.4996, 0.8332, 0.5567], ["Ga", 0.4995, 0.3316, 0.5565], ["Ga", 0.6668, 0.6661, 0.5559], ["Ga", 0.8347, 0.0005, 0.5565], ["Ga", 0.6662, 0.1659, 0.5569], ["Ga", 0.8337, 0.4999, 0.5565], ["Ga", 0.9995, 0.8334, 0.5566], ["Ga", 0.0004, 0.3326, 0.5565], ["N", 0.0, 0.5, 0.5425], ["N", 0.1667, 0.8333, 0.5425], ["N", 0.0, 0.0, 0.5425], ["N", 0.1667, 0.3333, 0.5425], ["N", 0.3333, 0.6667, 0.5425], ["N", 0.3333, 0.1667, 0.5425], ["N", 0.5, 0.5, 0.5425], ["N", 0.6667, 0.8333, 0.5425], ["N", 0.5, 0.0, 0.5425], ["N", 0.6667, 0.3333, 0.5425], ["N", 0.8333, 0.6667, 0.5425], ["N", 0.8333, 0.1667, 0.5425], ["Ga", 0.0, 0.5, 0.4997], ["Ga", 0.1667, 0.8333, 0.4997], ["Ga", 0.0, 0.0, 0.4997], ["Ga", 0.1667, 0.3333, 0.4997], ["Ga", 0.3333, 0.6667, 0.4997], ["Ga", 0.3333, 0.1667, 0.4997], ["Ga", 0.5, 0.5, 0.4997], ["Ga", 0.6667, 0.8333, 0.4997], ["Ga", 0.5, 0.0, 0.4997], ["Ga", 0.6667, 0.3333, 0.4997], ["Ga", 0.8333, 0.6667, 0.4997], ["Ga", 0.8333, 0.1667, 0.4997], ["N", 0.1667, 0.6667, 0.4857], ["N", 0.3333, 1.0, 0.4857], ["N", 0.1667, 0.1667, 0.4857], ["N", 0.3333, 0.5, 0.4857], ["N", 0.5, 0.8333, 0.4857], ["N", 0.5, 0.3333, 0.4857], ["N", 0.6667, 0.6667, 0.4857], ["N", 0.8333, 1.0, 0.4857], ["N", 0.6667, 0.1667, 0.4857], ["N", 0.8333, 0.5, 0.4857], ["N", 0.0, 0.8333, 0.4857], ["N", 1.0, 0.3333, 0.4857], ["Ga", 0.1667, 0.6667, 0.4429], ["Ga", 0.3333, 1.0, 0.4429], ["Ga", 0.1667, 0.1667, 0.4429], ["Ga", 0.3333, 0.5, 0.4429], ["Ga", 0.5, 0.8333, 0.4429], ["Ga", 0.5, 0.3333, 0.4429], ["Ga", 0.6667, 0.6667, 0.4429], ["Ga", 0.8333, 1.0, 0.4429], ["Ga", 0.6667, 0.1667, 0.4429], ["Ga", 0.8333, 0.5, 0.4429], ["Ga", 0.0, 0.8333, 0.4429], ["Ga", 1.0, 0.3333, 0.4429], ["N", 0.0, 0.5, 0.429], ["N", 0.1667, 0.8333, 0.429], ["N", 0.0, 0.0, 0.429], ["N", 0.1667, 0.3333, 0.429], ["N", 0.3333, 0.6667, 0.429], ["N", 0.3333, 0.1667, 0.429], ["N", 0.5, 0.5, 0.429], ["N", 0.6667, 0.8333, 0.429], ["N", 0.5, 0.0, 0.429], ["N", 0.6667, 0.3333, 0.429], ["N", 0.8333, 0.6667, 0.429], ["N", 0.8333, 0.1667, 0.429], ["Ga", 0.0, 0.5, 0.3862], ["Ga", 0.1667, 0.8333, 0.3862], ["Ga", 0.0, 0.0, 0.3862], ["Ga", 0.1667, 0.3333, 0.3862], ["Ga", 0.3333, 0.6667, 0.3862], ["Ga", 0.3333, 0.1667, 0.3862], ["Ga", 0.5, 0.5, 0.3862], ["Ga", 0.6667, 0.8333, 0.3862], ["Ga", 0.5, 0.0, 0.3862], ["Ga", 0.6667, 0.3333, 0.3862], ["Ga", 0.8333, 0.6667, 0.3862], ["Ga", 0.8333, 0.1667, 0.3862], ["N", 0.1667, 0.6667, 0.3722], ["N", 0.3333, 1.0, 0.3722], ["N", 0.1667, 0.1667, 0.3722], ["N", 0.3333, 0.5, 0.3722], ["N", 0.5, 0.8333, 0.3722], ["N", 0.5, 0.3333, 0.3722], ["N", 0.6667, 0.6667, 0.3722], ["N", 0.8333, 1.0, 0.3722], ["N", 0.6667, 0.1667, 0.3722], ["N", 0.8333, 0.5, 0.3722], ["N", 0.0, 0.8333, 0.3722], ["N", 1.0, 0.3333, 0.3722], ["H", 0.3333, 1.0, 0.3499], ["H", 0.1667, 0.1667, 0.3499], ["H", 0.3333, 0.5, 0.3499], ["H", 0.5, 0.8333, 0.3499], ["H", 0.6667, 0.6667, 0.3499], ["H", 0.6667, 0.1667, 0.3499], ["H", 0.8333, 0.5, 0.3499], ["H", 0.0, 0.8333, 0.3499], ["H", 1.0, 0.3333, 0.3499], ["Ga", 0.9923, 0.4937, 0.9991], ["Ga", 0.1632, 0.8221, 0.0004], ["Ga", 0.0088, 0.0029, 0.0005], ["Ga", 0.1596, 0.3339, 0.9975], ["Ga", 0.3342, 0.6677, 0.0082], ["Ga", 0.3302, 0.1738, 0.0012], ["Ga", 0.5028, 0.5002, 0.9999], ["Ga", 0.6685, 0.8321, 0.9967], ["Ga", 0.4927, 0.0089, 0.9987], ["Ga", 0.6694, 0.339, 0.9991], ["Ga", 0.8362, 0.6739, 0.0004], ["Ga", 0.8217, 0.1579, 0.0001], ["N", 0.1618, 0.6566, 0.0153], ["N", 0.3244, 0.9997, 0.0138], ["N", 0.1661, 0.1755, 0.0148], ["N", 0.3324, 0.4985, 0.0134], ["N", 0.5018, 0.8396, 0.0119], ["N", 0.5013, 0.3347, 0.0145], ["N", 0.6656, 0.6692, 0.0138], ["N", 0.8335, 0.9955, 0.0129], ["N", 0.6606, 0.1683, 0.0143], ["N", 0.8343, 0.5051, 0.0142], ["N", 0.0047, 0.8346, 0.0151], ["N", 0.9911, 0.3276, 0.0134], ["Ga", 0.1639, 0.6653, 0.058], ["Ga", 0.3321, 0.0001, 0.0564], ["Ga", 0.1665, 0.1679, 0.0569], ["Ga", 0.3329, 0.4969, 0.0571], ["Ga", 0.5034, 0.8369, 0.0568], ["Ga", 0.5009, 0.3334, 0.0568], ["Ga", 0.6669, 0.6674, 0.0563], ["Ga", 0.8336, 0.9992, 0.056], ["Ga", 0.6661, 0.1677, 0.0565], ["Ga", 0.8333, 0.5006, 0.0565], ["Ga", 0.0006, 0.8336, 0.057], ["Ga", 0.999, 0.3325, 0.0561], ["N", 0.0, 0.5, 0.0708], ["N", 0.1667, 0.8333, 0.0708], ["N", 0.0, 0.0, 0.0708], ["N", 0.1667, 0.3333, 0.0708], ["N", 0.3333, 0.6667, 0.0708], ["N", 0.3333, 0.1667, 0.0708], ["N", 0.5, 0.5, 0.0708], ["N", 0.6667, 0.8333, 0.0708], ["N", 0.5, 0.0, 0.0708], ["N", 0.6667, 0.3333, 0.0708], ["N", 0.8333, 0.6667, 0.0708], ["N", 0.8333, 0.1667, 0.0708], ["Ga", 0.0, 0.5, 0.1135], ["Ga", 0.1667, 0.8333, 0.1135], ["Ga", 0.0, 0.0, 0.1135], ["Ga", 0.1667, 0.3333, 0.1135], ["Ga", 0.3333, 0.6667, 0.1135], ["Ga", 0.3333, 0.1667, 0.1135], ["Ga", 0.5, 0.5, 0.1135], ["Ga", 0.6667, 0.8333, 0.1135], ["Ga", 0.5, 0.0, 0.1135], ["Ga", 0.6667, 0.3333, 0.1135], ["Ga", 0.8333, 0.6667, 0.1135], ["Ga", 0.8333, 0.1667, 0.1135], ["N", 0.1667, 0.6667, 0.1275], ["N", 0.3333, 1.0, 0.1275], ["N", 0.1667, 0.1667, 0.1275], ["N", 0.3333, 0.5, 0.1275], ["N", 0.5, 0.8333, 0.1275], ["N", 0.5, 0.3333, 0.1275], ["N", 0.6667, 0.6667, 0.1275], ["N", 0.8333, 1.0, 0.1275], ["N", 0.6667, 0.1667, 0.1275], ["N", 0.8333, 0.5, 0.1275], ["N", 0.0, 0.8333, 0.1275], ["N", 1.0, 0.3333, 0.1275], ["Ga", 0.1667, 0.6667, 0.1703], ["Ga", 0.3333, 1.0, 0.1703], ["Ga", 0.1667, 0.1667, 0.1703], ["Ga", 0.3333, 0.5, 0.1703], ["Ga", 0.5, 0.8333, 0.1703], ["Ga", 0.5, 0.3333, 0.1703], ["Ga", 0.6667, 0.6667, 0.1703], ["Ga", 0.8333, 1.0, 0.1703], ["Ga", 0.6667, 0.1667, 0.1703], ["Ga", 0.8333, 0.5, 0.1703], ["Ga", 0.0, 0.8333, 0.1703], ["Ga", 1.0, 0.3333, 0.1703], ["N", 0.0, 0.5, 0.1843], ["N", 0.1667, 0.8333, 0.1843], ["N", 0.0, 0.0, 0.1843], ["N", 0.1667, 0.3333, 0.1843], ["N", 0.3333, 0.6667, 0.1843], ["N", 0.3333, 0.1667, 0.1843], ["N", 0.5, 0.5, 0.1843], ["N", 0.6667, 0.8333, 0.1843], ["N", 0.5, 0.0, 0.1843], ["N", 0.6667, 0.3333, 0.1843], ["N", 0.8333, 0.6667, 0.1843], ["N", 0.8333, 0.1667, 0.1843], ["Ga", 0.0, 0.5, 0.2271], ["Ga", 0.1667, 0.8333, 0.2271], ["Ga", 0.0, 0.0, 0.2271], ["Ga", 0.1667, 0.3333, 0.2271], ["Ga", 0.3333, 0.6667, 0.2271], ["Ga", 0.3333, 0.1667, 0.2271], ["Ga", 0.5, 0.5, 0.2271], ["Ga", 0.6667, 0.8333, 0.2271], ["Ga", 0.5, 0.0, 0.2271], ["Ga", 0.6667, 0.3333, 0.2271], ["Ga", 0.8333, 0.6667, 0.2271], ["Ga", 0.8333, 0.1667, 0.2271], ["N", 0.1667, 0.6667, 0.241], ["N", 0.3333, 1.0, 0.241], ["N", 0.1667, 0.1667, 0.241], ["N", 0.3333, 0.5, 0.241], ["N", 0.5, 0.8333, 0.241], ["N", 0.5, 0.3333, 0.241], ["N", 0.6667, 0.6667, 0.241], ["N", 0.8333, 1.0, 0.241], ["N", 0.6667, 0.1667, 0.241], ["N", 0.8333, 0.5, 0.241], ["N", 0.0, 0.8333, 0.241], ["N", 1.0, 0.3333, 0.241], ["H", 0.3333, 1.0, 0.2633], ["H", 0.1667, 0.1667, 0.2633], ["H", 0.3333, 0.5, 0.2633], ["H", 0.5, 0.8333, 0.2633], ["H", 0.6667, 0.6667, 0.2633], ["H", 0.6667, 0.1667, 0.2633], ["H", 0.8333, 0.5, 0.2633], ["H", 0.0, 0.8333, 0.2633], ["H", 1.0, 0.3333, 0.2633], ["Tb", 0.1832, 0.1513, 0.6805], ["O", 0.6628, 0.0389, 0.8889], ["O", 0.0546, 0.0145, 0.9617], ["O", 0.8154, 0.6561, 0.6542], ["O", 0.1231, 0.5855, 0.8316], ["O", 0.4005, 0.1347, 0.9043], ["O", 0.8638, 0.5974, 0.8453], ["Tb", 0.2195, 0.6562, 0.736], ["Tb", 0.6089, 0.4472, 0.6839], ["Tb", 0.8554, 0.1262, 0.7379], ["Tb", 0.6142, 0.2027, 0.8698], ["O", 0.4175, 0.7477, 0.9167], ["Tb", 0.3538, 0.5065, 0.6792], ["O", 0.928, 0.105, 0.9139], ["O", 0.7983, 0.5649, 0.7121], ["O", 0.4631, 0.0184, 0.9592], ["O", 0.1719, 0.7363, 0.7741], ["Tb", 0.8175, 0.8174, 0.6793], ["O", 0.922, 0.0954, 0.8147], ["Tb", 0.8488, 0.562, 0.9317], ["Tb", 0.0197, 0.695, 0.8094], ["O", 0.7065, 0.1549, 0.7656], ["O", 0.3305, 0.123, 0.6545], ["O", 0.1124, 0.7533, 0.7134], ["Tb", 0.4101, 0.2144, 0.7411], ["O", 0.7706, 0.3638, 0.9028], ["O", 0.9808, 0.4879, 0.9584], ["Tb", 0.6461, 0.4221, 0.8095], ["O", 0.6856, 0.8389, 0.6514], ["O", 0.1448, 0.3564, 0.9582], ["O", 0.0839, 0.4089, 0.9034], ["O", 0.3607, 0.5813, 0.7621], ["O", 0.5807, 0.6652, 0.704], ["O", 0.7276, 0.673, 0.9065], ["O", 0.0049, 0.3017, 0.7671], ["O", 0.185, 0.3271, 0.654], ["O", 0.8576, 0.2705, 0.8526], ["Tb", 0.5215, 0.6244, 0.925], ["Tb", 0.8501, 0.2644, 0.8034], ["Tb", 0.521, 0.8499, 0.8585], ["O", 0.6881, 0.3705, 0.9595], ["O", 0.8591, 0.7155, 0.9615], ["Tb", 0.9723, 0.624, 0.6784], ["O", 0.4203, 0.981, 0.8594], ["Tb", 0.3962, 0.0209, 0.8137], ["O", 0.384, 0.0257, 0.7649], ["O", 0.6739, 0.0085, 0.7098], ["O", 0.2535, 0.3813, 0.8144], ["O", 0.0417, 0.6406, 0.9053], ["Tb", 0.1506, 0.152, 0.8111], ["Tb", 0.1452, 0.9061, 0.7523], ["O", 0.472, 0.8541, 0.8086], ["Tb", 0.1583, 0.2449, 0.9205], ["Tb", 0.2446, 0.9849, 0.9414], ["O", 0.8335, 0.1706, 0.6532], ["Tb", 0.5764, 0.6212, 0.7539], ["O", 0.8444, 0.4603, 0.7883], ["O", 0.4982, 0.9869, 0.6564], ["O", 0.2408, 0.041, 0.7127], ["O", 0.5089, 0.4982, 0.9603], ["Tb", 0.7663, 0.3939, 0.7423], ["O", 0.9678, 0.8505, 0.7814], ["O", 0.0891, 0.9469, 0.9073], ["Tb", 0.5339, 0.9422, 0.7572], ["O", 0.5842, 0.2645, 0.7117], ["Tb", 0.5882, 0.9618, 0.9339], ["O", 0.7406, 0.8712, 0.8511], ["Tb", 0.8904, 0.2866, 0.9312], ["O", 0.2121, 0.1633, 0.7655], ["O", 0.1316, 0.7996, 0.6525], ["O", 0.3646, 0.3515, 0.7105], ["Tb", 0.7061, 0.6506, 0.8582], ["O", 0.9963, 0.9857, 0.6568], ["Tb", 0.2298, 0.0212, 0.8694], ["O", 0.0416, 0.1794, 0.712], ["O", 0.5757, 0.4241, 0.8561], ["O", 0.3543, 0.6778, 0.6553], ["O", 0.4428, 0.6207, 0.8529], ["O", 0.3284, 0.1938, 0.9608], ["Tb", 0.2936, 0.9259, 0.6815], ["O", 0.6896, 0.8619, 0.7603], ["Tb", 0.6709, 0.1756, 0.6797], ["Tb", 0.3086, 0.6006, 0.8116], ["O", 0.6607, 0.8249, 0.9552], ["O", 0.1845, 0.7845, 0.9617], ["O", 0.1373, 0.1755, 0.8667], ["O", 0.8559, 0.3058, 0.7112], ["O", 0.6213, 0.2124, 0.8212], ["Tb", 0.3591, 0.3804, 0.857], ["O", 0.3502, 0.1895, 0.8324], ["O", 0.6782, 0.3451, 0.6535], ["O", 0.1806, 0.4777, 0.7096], ["O", 0.3946, 0.8363, 0.7175], ["O", 0.769, 0.1227, 0.9615], ["Tb", 0.7968, 0.8699, 0.8005], ["O", 0.6635, 0.6388, 0.8037], ["O", 0.0121, 0.4891, 0.6527], ["O", 0.4943, 0.4834, 0.6509], ["Tb", 0.009, 0.3241, 0.6786], ["Tb", 0.1802, 0.61, 0.9314], ["Tb", 0.979, 0.4915, 0.8687], ["O", 0.5751, 0.4122, 0.7627], ["Tb", 0.5022, 0.3164, 0.9334], ["O", 0.3812, 0.4042, 0.9068], ["Tb", 0.1955, 0.3429, 0.7468], ["Tb", 0.8921, 0.0985, 0.8653], ["O", 0.1609, 0.9165, 0.8265], ["Tb", 0.89, 0.8922, 0.9316], ["Tb", 0.5342, 0.8328, 0.6823]]}, "structure_after_r2scan": {"lattice_angstrom": [[9.567, 5.524, 0.0], [-9.567, 5.524, 0.0], [0.0, 0.0, 45.754]], "sites_fractional": [["Ga", 0.0034, 0.4964, 0.612], ["Ga", 0.1606, 0.8261, 0.6125], ["Ga", 0.9999, 0.997, 0.6152], ["Ga", 0.171, 0.3313, 0.6123], ["Ga", 0.3355, 0.6687, 0.6142], ["Ga", 0.3367, 0.1593, 0.6146], ["Ga", 0.4991, 0.4961, 0.6112], ["Ga", 0.6702, 0.8324, 0.6114], ["Ga", 0.4994, 0.9967, 0.614], ["Ga", 0.6693, 0.3362, 0.6132], ["Ga", 0.8308, 0.6639, 0.6126], ["Ga", 0.8324, 0.1631, 0.6131], ["N", 0.1689, 0.6643, 0.5988], ["N", 0.3317, 0.9919, 0.5994], ["N", 0.1691, 0.1621, 0.6004], ["N", 0.3332, 0.501, 0.599], ["N", 0.5028, 0.8335, 0.5994], ["N", 0.4991, 0.3277, 0.599], ["N", 0.6662, 0.6638, 0.5983], ["N", 0.8373, 0.0001, 0.599], ["N", 0.665, 0.1654, 0.5999], ["N", 0.837, 0.5006, 0.599], ["N", 0.9968, 0.8316, 0.5992], ["N", 0.0019, 0.3286, 0.599], ["Ga", 0.1675, 0.6666, 0.5565], ["Ga", 0.3334, 0.9991, 0.5569], ["Ga", 0.1669, 0.1655, 0.5572], ["Ga", 0.333, 0.5007, 0.5565], ["Ga", 0.5, 0.8335, 0.5567], ["Ga", 0.4996, 0.3318, 0.5566], ["Ga", 0.6669, 0.6664, 0.556], ["Ga", 0.8348, 0.0006, 0.5566], ["Ga", 0.6661, 0.1663, 0.557], ["Ga", 0.8338, 0.5003, 0.5565], ["Ga", 0.9995, 0.8336, 0.5567], ["Ga", 0.0003, 0.3325, 0.5565], ["N", 0.0, 0.5, 0.5425], ["N", 0.1667, 0.8333, 0.5425], ["N", 0.0, 0.0, 0.5425], ["N", 0.1667, 0.3333, 0.5425], ["N", 0.3333, 0.6667, 0.5425], ["N", 0.3333, 0.1667, 0.5425], ["N", 0.5, 0.5, 0.5425], ["N", 0.6667, 0.8333, 0.5425], ["N", 0.5, 0.0, 0.5425], ["N", 0.6667, 0.3333, 0.5425], ["N", 0.8333, 0.6667, 0.5425], ["N", 0.8333, 0.1667, 0.5425], ["Ga", 0.0, 0.5, 0.4997], ["Ga", 0.1667, 0.8333, 0.4997], ["Ga", 0.0, 0.0, 0.4997], ["Ga", 0.1667, 0.3333, 0.4997], ["Ga", 0.3333, 0.6667, 0.4997], ["Ga", 0.3333, 0.1667, 0.4997], ["Ga", 0.5, 0.5, 0.4997], ["Ga", 0.6667, 0.8333, 0.4997], ["Ga", 0.5, 0.0, 0.4997], ["Ga", 0.6667, 0.3333, 0.4997], ["Ga", 0.8333, 0.6667, 0.4997], ["Ga", 0.8333, 0.1667, 0.4997], ["N", 0.1667, 0.6667, 0.4857], ["N", 0.3333, 1.0, 0.4857], ["N", 0.1667, 0.1667, 0.4857], ["N", 0.3333, 0.5, 0.4857], ["N", 0.5, 0.8333, 0.4857], ["N", 0.5, 0.3333, 0.4857], ["N", 0.6667, 0.6667, 0.4857], ["N", 0.8333, 1.0, 0.4857], ["N", 0.6667, 0.1667, 0.4857], ["N", 0.8333, 0.5, 0.4857], ["N", 0.0, 0.8333, 0.4857], ["N", 1.0, 0.3333, 0.4857], ["Ga", 0.1667, 0.6667, 0.4429], ["Ga", 0.3333, 1.0, 0.4429], ["Ga", 0.1667, 0.1667, 0.4429], ["Ga", 0.3333, 0.5, 0.4429], ["Ga", 0.5, 0.8333, 0.4429], ["Ga", 0.5, 0.3333, 0.4429], ["Ga", 0.6667, 0.6667, 0.4429], ["Ga", 0.8333, 1.0, 0.4429], ["Ga", 0.6667, 0.1667, 0.4429], ["Ga", 0.8333, 0.5, 0.4429], ["Ga", 0.0, 0.8333, 0.4429], ["Ga", 1.0, 0.3333, 0.4429], ["N", 0.0, 0.5, 0.429], ["N", 0.1667, 0.8333, 0.429], ["N", 0.0, 0.0, 0.429], ["N", 0.1667, 0.3333, 0.429], ["N", 0.3333, 0.6667, 0.429], ["N", 0.3333, 0.1667, 0.429], ["N", 0.5, 0.5, 0.429], ["N", 0.6667, 0.8333, 0.429], ["N", 0.5, 0.0, 0.429], ["N", 0.6667, 0.3333, 0.429], ["N", 0.8333, 0.6667, 0.429], ["N", 0.8333, 0.1667, 0.429], ["Ga", 0.0, 0.5, 0.3862], ["Ga", 0.1667, 0.8333, 0.3862], ["Ga", 0.0, 0.0, 0.3862], ["Ga", 0.1667, 0.3333, 0.3862], ["Ga", 0.3333, 0.6667, 0.3862], ["Ga", 0.3333, 0.1667, 0.3862], ["Ga", 0.5, 0.5, 0.3862], ["Ga", 0.6667, 0.8333, 0.3862], ["Ga", 0.5, 0.0, 0.3862], ["Ga", 0.6667, 0.3333, 0.3862], ["Ga", 0.8333, 0.6667, 0.3862], ["Ga", 0.8333, 0.1667, 0.3862], ["N", 0.1667, 0.6667, 0.3722], ["N", 0.3333, 1.0, 0.3722], ["N", 0.1667, 0.1667, 0.3722], ["N", 0.3333, 0.5, 0.3722], ["N", 0.5, 0.8333, 0.3722], ["N", 0.5, 0.3333, 0.3722], ["N", 0.6667, 0.6667, 0.3722], ["N", 0.8333, 1.0, 0.3722], ["N", 0.6667, 0.1667, 0.3722], ["N", 0.8333, 0.5, 0.3722], ["N", 0.0, 0.8333, 0.3722], ["N", 1.0, 0.3333, 0.3722], ["H", 0.3333, 1.0, 0.3499], ["H", 0.1667, 0.1667, 0.3499], ["H", 0.3333, 0.5, 0.3499], ["H", 0.5, 0.8333, 0.3499], ["H", 0.6667, 0.6667, 0.3499], ["H", 0.6667, 0.1667, 0.3499], ["H", 0.8333, 0.5, 0.3499], ["H", 0.0, 0.8333, 0.3499], ["H", 1.0, 0.3333, 0.3499], ["Ga", 0.9917, 0.494, 0.999], ["Ga", 0.1639, 0.8235, 0.0004], ["Ga", 0.0101, 0.0064, 0.0002], ["Ga", 0.1647, 0.3408, 0.9979], ["Ga", 0.3351, 0.6695, 0.008], ["Ga", 0.3315, 0.1759, 0.001], ["Ga", 0.505, 0.502, 0.0001], ["Ga", 0.6687, 0.8336, 0.997], ["Ga", 0.4933, 0.0115, 0.9987], ["Ga", 0.6704, 0.3401, 0.999], ["Ga", 0.8374, 0.6778, 0.0007], ["Ga", 0.8225, 0.1591, 0.9999], ["N", 0.162, 0.6573, 0.0152], ["N", 0.3249, 0.0014, 0.0139], ["N", 0.1679, 0.1787, 0.0146], ["N", 0.3363, 0.5023, 0.014], ["N", 0.5023, 0.8419, 0.012], ["N", 0.5027, 0.3359, 0.0145], ["N", 0.6667, 0.6713, 0.0141], ["N", 0.8345, 0.9972, 0.0129], ["N", 0.6621, 0.17, 0.0143], ["N", 0.8349, 0.5075, 0.014], ["N", 0.0068, 0.8385, 0.0151], ["N", 0.9925, 0.3289, 0.0131], ["Ga", 0.1637, 0.6652, 0.0579], ["Ga", 0.3321, 0.0004, 0.0564], ["Ga", 0.1666, 0.1682, 0.0567], ["Ga", 0.3334, 0.4975, 0.0572], ["Ga", 0.5035, 0.8373, 0.0566], ["Ga", 0.501, 0.3334, 0.0567], ["Ga", 0.667, 0.6676, 0.0564], ["Ga", 0.8339, 0.9995, 0.0559], ["Ga", 0.6662, 0.1679, 0.0565], ["Ga", 0.8332, 0.5009, 0.0564], ["Ga", 0.0009, 0.8342, 0.0569], ["Ga", 0.9989, 0.3324, 0.0559], ["N", 0.0, 0.5, 0.0708], ["N", 0.1667, 0.8333, 0.0708], ["N", 0.0, 0.0, 0.0708], ["N", 0.1667, 0.3333, 0.0708], ["N", 0.3333, 0.6667, 0.0708], ["N", 0.3333, 0.1667, 0.0708], ["N", 0.5, 0.5, 0.0708], ["N", 0.6667, 0.8333, 0.0708], ["N", 0.5, 0.0, 0.0708], ["N", 0.6667, 0.3333, 0.0708], ["N", 0.8333, 0.6667, 0.0708], ["N", 0.8333, 0.1667, 0.0708], ["Ga", 0.0, 0.5, 0.1135], ["Ga", 0.1667, 0.8333, 0.1135], ["Ga", 0.0, 0.0, 0.1135], ["Ga", 0.1667, 0.3333, 0.1135], ["Ga", 0.3333, 0.6667, 0.1135], ["Ga", 0.3333, 0.1667, 0.1135], ["Ga", 0.5, 0.5, 0.1135], ["Ga", 0.6667, 0.8333, 0.1135], ["Ga", 0.5, 0.0, 0.1135], ["Ga", 0.6667, 0.3333, 0.1135], ["Ga", 0.8333, 0.6667, 0.1135], ["Ga", 0.8333, 0.1667, 0.1135], ["N", 0.1667, 0.6667, 0.1275], ["N", 0.3333, 1.0, 0.1275], ["N", 0.1667, 0.1667, 0.1275], ["N", 0.3333, 0.5, 0.1275], ["N", 0.5, 0.8333, 0.1275], ["N", 0.5, 0.3333, 0.1275], ["N", 0.6667, 0.6667, 0.1275], ["N", 0.8333, 1.0, 0.1275], ["N", 0.6667, 0.1667, 0.1275], ["N", 0.8333, 0.5, 0.1275], ["N", 0.0, 0.8333, 0.1275], ["N", 1.0, 0.3333, 0.1275], ["Ga", 0.1667, 0.6667, 0.1703], ["Ga", 0.3333, 1.0, 0.1703], ["Ga", 0.1667, 0.1667, 0.1703], ["Ga", 0.3333, 0.5, 0.1703], ["Ga", 0.5, 0.8333, 0.1703], ["Ga", 0.5, 0.3333, 0.1703], ["Ga", 0.6667, 0.6667, 0.1703], ["Ga", 0.8333, 1.0, 0.1703], ["Ga", 0.6667, 0.1667, 0.1703], ["Ga", 0.8333, 0.5, 0.1703], ["Ga", 0.0, 0.8333, 0.1703], ["Ga", 1.0, 0.3333, 0.1703], ["N", 0.0, 0.5, 0.1843], ["N", 0.1667, 0.8333, 0.1843], ["N", 0.0, 0.0, 0.1843], ["N", 0.1667, 0.3333, 0.1843], ["N", 0.3333, 0.6667, 0.1843], ["N", 0.3333, 0.1667, 0.1843], ["N", 0.5, 0.5, 0.1843], ["N", 0.6667, 0.8333, 0.1843], ["N", 0.5, 0.0, 0.1843], ["N", 0.6667, 0.3333, 0.1843], ["N", 0.8333, 0.6667, 0.1843], ["N", 0.8333, 0.1667, 0.1843], ["Ga", 0.0, 0.5, 0.2271], ["Ga", 0.1667, 0.8333, 0.2271], ["Ga", 0.0, 0.0, 0.2271], ["Ga", 0.1667, 0.3333, 0.2271], ["Ga", 0.3333, 0.6667, 0.2271], ["Ga", 0.3333, 0.1667, 0.2271], ["Ga", 0.5, 0.5, 0.2271], ["Ga", 0.6667, 0.8333, 0.2271], ["Ga", 0.5, 0.0, 0.2271], ["Ga", 0.6667, 0.3333, 0.2271], ["Ga", 0.8333, 0.6667, 0.2271], ["Ga", 0.8333, 0.1667, 0.2271], ["N", 0.1667, 0.6667, 0.241], ["N", 0.3333, 1.0, 0.241], ["N", 0.1667, 0.1667, 0.241], ["N", 0.3333, 0.5, 0.241], ["N", 0.5, 0.8333, 0.241], ["N", 0.5, 0.3333, 0.241], ["N", 0.6667, 0.6667, 0.241], ["N", 0.8333, 1.0, 0.241], ["N", 0.6667, 0.1667, 0.241], ["N", 0.8333, 0.5, 0.241], ["N", 0.0, 0.8333, 0.241], ["N", 1.0, 0.3333, 0.241], ["H", 0.3333, 1.0, 0.2633], ["H", 0.1667, 0.1667, 0.2633], ["H", 0.3333, 0.5, 0.2633], ["H", 0.5, 0.8333, 0.2633], ["H", 0.6667, 0.6667, 0.2633], ["H", 0.6667, 0.1667, 0.2633], ["H", 0.8333, 0.5, 0.2633], ["H", 0.0, 0.8333, 0.2633], ["H", 1.0, 0.3333, 0.2633], ["Tb", 0.1857, 0.1556, 0.6805], ["O", 0.6608, 0.0486, 0.8896], ["O", 0.0548, 0.0245, 0.9611], ["O", 0.8177, 0.6595, 0.6538], ["O", 0.1196, 0.5898, 0.8315], ["O", 0.3952, 0.1342, 0.9039], ["O", 0.8604, 0.603, 0.845], ["Tb", 0.2149, 0.6565, 0.7362], ["Tb", 0.6066, 0.4544, 0.6844], ["Tb", 0.852, 0.1292, 0.7385], ["Tb", 0.6056, 0.207, 0.8696], ["O", 0.4117, 0.746, 0.9185], ["Tb", 0.3512, 0.5131, 0.6792], ["O", 0.9241, 0.1102, 0.914], ["O", 0.7978, 0.5738, 0.7121], ["O", 0.4615, 0.0218, 0.9594], ["O", 0.1788, 0.7444, 0.7751], ["Tb", 0.8218, 0.8185, 0.6802], ["O", 0.9212, 0.1044, 0.814], ["Tb", 0.8478, 0.5691, 0.9322], ["Tb", 0.0163, 0.6995, 0.8088], ["O", 0.7036, 0.1643, 0.7655], ["O", 0.3322, 0.1239, 0.6542], ["O", 0.1095, 0.7556, 0.7135], ["Tb", 0.4097, 0.22, 0.7413], ["O", 0.7562, 0.3712, 0.9023], ["O", 0.9739, 0.4839, 0.9584], ["Tb", 0.6441, 0.4307, 0.8097], ["O", 0.6909, 0.8407, 0.6514], ["O", 0.1686, 0.3859, 0.959], ["O", 0.0732, 0.4047, 0.9041], ["O", 0.3608, 0.587, 0.7616], ["O", 0.5827, 0.6692, 0.7034], ["O", 0.7269, 0.6782, 0.907], ["O", 0.0018, 0.3157, 0.7659], ["O", 0.1861, 0.331, 0.6535], ["O", 0.8521, 0.2762, 0.8531], ["Tb", 0.5189, 0.6246, 0.9256], ["Tb", 0.8484, 0.2727, 0.8035], ["Tb", 0.5213, 0.8567, 0.8575], ["O", 0.6893, 0.365, 0.9592], ["O", 0.8601, 0.7241, 0.9621], ["Tb", 0.9696, 0.6196, 0.6783], ["O", 0.4135, 0.9823, 0.859], ["Tb", 0.3951, 0.0285, 0.8133], ["O", 0.383, 0.0301, 0.7643], ["O", 0.6656, 0.0173, 0.7108], ["O", 0.2538, 0.387, 0.8131], ["O", 0.0389, 0.6412, 0.9061], ["Tb", 0.1492, 0.1556, 0.8113], ["Tb", 0.1454, 0.9114, 0.7527], ["O", 0.4766, 0.8624, 0.8085], ["Tb", 0.1538, 0.2538, 0.922], ["Tb", 0.2387, 0.9857, 0.941], ["O", 0.827, 0.1675, 0.6529], ["Tb", 0.5773, 0.6276, 0.7542], ["O", 0.8447, 0.4705, 0.7887], ["O", 0.4983, 0.9895, 0.6557], ["O", 0.2419, 0.0437, 0.7124], ["O", 0.5163, 0.4998, 0.9606], ["Tb", 0.7674, 0.401, 0.7424], ["O", 0.9571, 0.8433, 0.7801], ["O", 0.0812, 0.9459, 0.9068], ["Tb", 0.5315, 0.947, 0.7567], ["O", 0.5836, 0.2724, 0.7117], ["Tb", 0.5819, 0.9594, 0.9341], ["O", 0.7403, 0.8799, 0.8511], ["Tb", 0.8685, 0.2848, 0.9295], ["O", 0.206, 0.1622, 0.7651], ["O", 0.1287, 0.7972, 0.6522], ["O", 0.3628, 0.3549, 0.7101], ["Tb", 0.7054, 0.6581, 0.8588], ["O", 0.9982, 0.9893, 0.6565], ["Tb", 0.2252, 0.0258, 0.8692], ["O", 0.0387, 0.1798, 0.7123], ["O", 0.5726, 0.4321, 0.8562], ["O", 0.3555, 0.6859, 0.6546], ["O", 0.4389, 0.6273, 0.8523], ["O", 0.3295, 0.1957, 0.9607], ["Tb", 0.2922, 0.9241, 0.6814], ["O", 0.6935, 0.8726, 0.7595], ["Tb", 0.6663, 0.1813, 0.6793], ["Tb", 0.3079, 0.6084, 0.8109], ["O", 0.657, 0.8246, 0.9557], ["O", 0.1806, 0.785, 0.9618], ["O", 0.1342, 0.1803, 0.8661], ["O", 0.8538, 0.3118, 0.7104], ["O", 0.6179, 0.2185, 0.8208], ["Tb", 0.3555, 0.3869, 0.8571], ["O", 0.3522, 0.1982, 0.8331], ["O", 0.6811, 0.3557, 0.6533], ["O", 0.1757, 0.4777, 0.7092], ["O", 0.3907, 0.8334, 0.7169], ["O", 0.7684, 0.1214, 0.9615], ["Tb", 0.7958, 0.8763, 0.8003], ["O", 0.6562, 0.6456, 0.8036], ["O", 0.0129, 0.4874, 0.6519], ["O", 0.4908, 0.4863, 0.6505], ["Tb", 0.005, 0.3199, 0.6783], ["Tb", 0.1765, 0.6041, 0.9328], ["Tb", 0.9756, 0.4982, 0.8685], ["O", 0.5746, 0.4195, 0.7627], ["Tb", 0.5034, 0.3183, 0.9329], ["O", 0.3781, 0.4069, 0.907], ["Tb", 0.1939, 0.3477, 0.7472], ["Tb", 0.892, 0.1066, 0.8654], ["O", 0.1577, 0.9304, 0.8242], ["Tb", 0.8859, 0.8987, 0.9315], ["Tb", 0.5395, 0.8392, 0.6821]]}, "definitions": "The barrier for holes is the channel's valence edge less the insulator's, and that for electrons is the insulator's conduction edge less the channel's. By our own rule, the glass's valence edge passes over one filled level for every 20 anions, which in oxides usually puts it 0.2 to 0.7 eV under the highest, and with nitrogen can put it further. Its conduction edge passes over up to as many empty levels that are spread over fewer than ten atoms.", "run_times": ["r²SCAN and HSE06 on the channel's crystal in our DFT code (4 atoms): 11 s on 16 vCPUs (Intel Xeon).", "melt, quench and vibrations of the glass with PET-MAD, 6 runs (95 atoms): 2,027 to 2,539 s each on 4 vCPUs (AMD EPYC).", "r²SCAN relaxation of the glass in our DFT code, 6 runs (95 atoms): 109 to 561 s each on 16 vCPUs (AMD EPYC, Intel Xeon).", "levels of the glass in our DFT code, once with HSE06 and twice with dielectric-dependent PBE0, 6 runs (95 atoms): 208 to 405 s each on 16 vCPUs (AMD EPYC).", "melt and quench of the insulator on the channel with PET-MAD, 10 runs (277 atoms): 827 to 2,164 s each on 16 vCPUs (AMD EPYC, Intel Xeon).", "r²SCAN relaxation of the stack in our DFT code, 10 runs (367 atoms): 367 to 754 s each on 16 vCPUs (AMD EPYC, Intel Xeon)."]}